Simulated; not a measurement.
{"formula": "Rb2P3", "space_group": "Fmmm", "property": "large polarons", "method": {"name": "r²SCAN+rVV10, by Fröhlich's model and Feynman's solution of it, from the band masses, the Born charges and the vibrations at Γ, with the response to a field in r²SCAN", "program": "dft", "known_error": "In our tests on six simple semiconductors and halides, the electrons' coupling lay within 20% of the value that follows from measurements in five (listed by Devreese, arXiv:cond-mat/0004497) and was half of it in CuCl (whose measured phonon we took from memory), and holes, edges of d or f bands and compounds of Pb, Bi or Po weren't tested."}, "notes": ["Masses are in electron masses, at the polar phonons' energy from each band edge, and α is the Fröhlich coupling. The model leaves out short-range forces, which can trap a carrier whatever its α.", "Here k is in the reciprocal vectors of the cell that is given."], "caution": "Some of these results are doubtful; see the notes after them.", "values": {"electron_frohlich_coupling": 1.87, "electron_polaron_binding_meV": 34, "electron_polaron_mass_m_e": 0.87, "hole_frohlich_coupling": 2.07, "hole_polaron_binding_meV": 37, "hole_polaron_mass_m_e": 1.2, "mean_longitudinal_polar_phonon_meV": 18}, "structure": {"cell": {"a": 8.931, "b": 9.609, "c": 14.53}, "sites": [["Rb", "8f", 0.25, 0.25, 0.25], ["Rb", "8h", 0, 0.22, 0], ["P", "8i", 0, 0, 0.3508], ["P", "16n", 0.2083, 0, 0.4259]], "relaxed_in": "r²SCAN+rVV10", "starting_structure": "a measured one from the Crystallography Open Database"}, "ground_state": {"method": "r²SCAN+rVV10", "program": "dft", "energy_above_hull_meV_per_atom": 0, "magnetic_order": "none"}, "notes_on_the_results": {"notes": ["ε∞ is 4.43 and ε₀ is 6.95, and 1/ε∞ − 1/ε₀, as a mean over directions, is 0.0822. The longitudinal polar modes that screen most lie between 14 and 21 meV.", "Electrons, at the zone-boundary point k = (0, 1, 0): the conductivity mass is 0.56, and α uses ⟨√m⟩² = 0.65. Summed over the polar modes, α is 1.87, and with a mean phonon of 18 meV the length √(ħ/2mω) is 18.2 Å. The polaron is bound by 33.9 meV, and its mass is 0.87. With the band's anisotropy, the coupling is taken to add to the polaron's mass as α = 2.21 would in a round band. By direction and band, the masses run from about 0.28 to 1.4 or more, so one mass stands for them only roughly.", "Holes, at the zone-boundary point k = (0, 1, 0): the conductivity mass is 0.76, and α uses ⟨√m⟩² = 0.81. Summed over the polar modes, α is 2.07, and with a mean phonon of 18 meV the length √(ħ/2mω) is 16.3 Å. The polaron is bound by 37.5 meV, and its mass is 1.2.", "With so narrow a calculated gap, ε∞ and a light band's mass can be far off, and the polarons' values with them.", "The remaining notes are on the crystal's structure and ground state.", "At its size, the gap in r²SCAN+rVV10 is typically 20 to 40% too narrow, by our tests, and can be under half the real one."]}, "run_times": {"this_property": ["r²SCAN+rVV10 finite-difference Γ-point phonons with their ground state (10 atoms, 75 k-points): 38 s on 16 vCPUs (AMD EPYC).", "r²SCAN DFPT permittivity and Born charges with their ground state (10 atoms, 75 k-points, further k-points of its own for the field's response): 24 s on 16 vCPUs (AMD EPYC).", "r²SCAN+rVV10 single point with band energies (10 atoms, 32 k-points, bands at 56 k-points): 5 s on 16 vCPUs (AMD EPYC).", "r²SCAN+rVV10 single point with band energies (10 atoms, 32 k-points, bands at 5 k-points): 8 s on 4 vCPUs (AMD EPYC).", "Together these used 18 vCPU-minutes."]}}